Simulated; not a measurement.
{"formula": "TiCoRuAl", "space_group": "F-43m", "property": "Seebeck coefficient against doping and temperature", "of": {"carriers": "holes"}, "method": {"name": "Boltzmann equation at a constant relaxation time, on r²SCAN's bands with spin–orbit coupling", "program": "The DFT code and BoltzTraP2 26.3.1", "known_error": "In our tests on six undoped semimetals at 300 K, it had the wrong sign in four, and missed the measured coefficients by 9 to 177 μV/K. In later tests with the DFT code on ScAs and WSi₂, whose bands overlap by over 1 eV, it had the right signs, and missed their small coefficients by up to 7 μV/K. In our tests on 18 doped crystals with gaps under 1 eV in r²SCAN, it missed 76 measured coefficients by 24 μV/K in the median, and nine in ten by under 100."}, "notes": ["BoltzTraP2 interpolated the bands from 197 k-points that symmetry leaves distinct, and misses further points near the edges by about 2 meV.", "In an intermetallic compound of a transition metal, HSE06 can make the gap far too wide.", "Each mass is that of one parabolic band with as many holes and the same conductivity or Seebeck coefficient. Those are of the holes alone, and count the undoped crystal's own among them.", "While one sign of carrier conducts, the coefficient depends on how the relaxation time changes with energy, and not on its length. The second set of values has scattering in proportion to the density of states, which in doped crystals missed measurements by more, nearly always falling short, and sometimes had the wrong sign.", "Doping only moves the Fermi level in the static crystal's bands, which is crude at 10²¹ per cm³. Phonon drag and polarons are left out, and whether the crystal can be so doped or so heated isn't calculated.", "The remaining notes are on the crystal's structure and ground state.", "In an intermetallic compound, boride, carbide or silicide of a transition metal, the gap in r²SCAN can be too wide as well as too narrow."], "caution": "Some of these results are doubtful; see the notes after them.", "structure": {"cell": {"a": 5.917}, "sites": [["Ti", "4a", 0, 0, 0], ["Co", "4c", 0.25, 0.25, 0.25], ["Ru", "4d", 0.75, 0.75, 0.75], ["Al", "4b", 0.5, 0.5, 0.5]], "relaxed_in": "r²SCAN", "starting_structure": "a calculated one, made by putting other elements into a structure from the Materials Project or the Crystallography Open Database and relaxing it with the learned potential PET-OMat"}, "values": {"net_doping_per_cm3": [1e+18, 1e+19, 1e+20, 1e+21], "seebeck_coefficient_microvolt_per_K": {"300 K": [36, 210, 109, 29], "600 K": [6, 34, 143, 61], "900 K": [14, 21, 86, 94]}, "seebeck_coefficient_with_scattering_by_density_of_states_microvolt_per_K": {"300 K": [225, 179, 66, 5], "600 K": [147, 146, 111, 10], "900 K": [117, 117, 110, 21]}, "conductivity_over_relaxation_time_1e18_per_ohm_m_s": {"300 K": [0.52, 1.0, 8.5, 61], "600 K": [4.7, 4.9, 8.9, 58], "900 K": [12, 12, 14, 54]}, "undoped_seebeck_coefficient_microvolt_per_K": {"300 K": -12, "600 K": 3, "900 K": 13}, "undoped_seebeck_coefficient_with_scattering_by_density_of_states_microvolt_per_K": {"300 K": 226, "600 K": 147, "900 K": 117}, "undoped_conductivity_over_relaxation_time_1e18_per_ohm_m_s": {"300 K": 0.5, "600 K": 4.7, "900 K": 12}, "undoped_carriers_of_each_sign_per_cm3": {"300 K": 3.3e+18, "600 K": 3.6e+19, "900 K": 1.1e+20}, "fermi_level_below_the_valence_band_top_eV": {"300 K": [-0.03, 0.0, 0.1, 0.36], "600 K": [0.0, 0.01, 0.08, 0.35], "900 K": [0.03, 0.03, 0.07, 0.32]}, "conductivity_mass_in_electron_masses": {"300 K": [0.32, 0.32, 0.33, 0.46], "600 K": [0.35, 0.35, 0.36, 0.48], "900 K": [0.39, 0.4, 0.4, 0.52]}, "seebeck_mass_in_electron_masses": {"300 K": [0.76, 0.78, 0.86, 0.97], "600 K": [0.87, 0.87, 0.89, 1.0], "900 K": [0.94, 0.94, 0.95, 1.1]}, "highest_power_factor_over_relaxation_time_1e10_W_per_m_K2_s": {"300 K": 10, "600 K": 26, "900 K": 48}, "doping_at_that_power_factor_per_cm3": {"300 K": 8e+19, "600 K": 3e+20, "900 K": 1e+21}, "seebeck_coefficient_at_that_power_factor_microvolt_per_K": {"300 K": 122, "600 K": 109, "900 K": 94}, "with_a_coefficient_of_at_least_100_microvolt_per_K": {"highest_power_factor_over_relaxation_time_1e10_W_per_m_K2_s": {"900 K": 48}, "doping_at_that_power_factor_per_cm3": {"900 K": 8e+20}, "seebeck_coefficient_at_that_power_factor_microvolt_per_K": {"900 K": 100}}, "gap_of_these_bands_eV": 0.14}, "ground_state": {"method": "r²SCAN", "program": "dft", "energy_above_hull_meV_per_atom": 0, "magnetic_order": "none"}, "notes_on_the_results": {"notes": ["The undoped crystal's own electrons and holes change the coefficient by 10 μV/K or more up to 10¹⁹ per cm³ at 300 K, up to 10²⁰ at 600 K and up to 10²⁰ at 900 K, and the second set's often at heavier doping and lower temperature too. Those values hang on the gap, and on giving electrons and holes the same relaxation time. HSE06 gives these bands a gap of 0.80 eV.", "The bands have a gap of 0.14 eV, against a gap of 0.15 eV without spin–orbit coupling. A narrow gap or an overlap can change much with the method, and these results with it.", "Within 0.3 eV of their top, the valence bands have maxima at Γ (one valley, shared by 2 bands) and at Γ (one valley, 0.05 eV lower).", "The undoped values hang on the gap, and the coefficient above all on the assumption that electrons and holes have the same relaxation time. At 300 K the two sets disagree even in its sign, so the bands alone don't settle it.", "The highest power factor is sought among the dopings of 10¹⁷ to 10²¹ per cm³ that give the coefficient the carriers' own sign, and leave the Fermi level within 0.5 eV of the gap. At 900 K it is still rising at one of those limits. At 900 K its coefficient is under 100 μV/K in size, so the carriers' own conduction of heat would leave a poor thermoelectric."]}, "run_times": {"this_property": ["r²SCAN+SOC single point with band energies, 4 runs (4 atoms, 7×7×7 k-mesh): from 8 s (bands at 35 k-points) to 13 s (bands at 83 k-points) on 4 vCPUs (AMD EPYC), summing to 41 s.", "BoltzTraP2, band interpolation and Boltzmann transport (4 atoms, 12 bands, 197 irreducible k-points): 26 s on 4 vCPUs (AMD EPYC).", "BoltzTraP2, band interpolation and search for valleys (4 atoms, 12 bands, 197 irreducible k-points): 32 s on 4 vCPUs (AMD EPYC).", "Together these used 6.6 vCPU-minutes."]}}